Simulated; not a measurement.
{"formula": "Gd2W2O9", "space_group": "Pbcn", "property": "relaxed structure and formation energy", "method": {"name": "r²SCAN", "program": "dft", "known_error": "On oxides and halides in our tests, it missed measured formation enthalpies by 0.07 eV per atom and volumes by 1% on average. Its competing phases and elements may have used any of our builds. Put on one zero, their energies agreed within 0.13 meV per atom in nine of ten, but about one magnetic run in fifty ended in another state."}, "notes": ["The values with spin–orbit coupling rest on a further run, with no atom moved and the spins started along c. All the others leave it out.", "The hull is built from a list of measured and predicted phases of these elements, in the same method. Most of those were relaxed by a learned potential and then loosely by DFT, which in a few left the potential's cell as it was.", "In our tests the cohesive energies of 22 transition metals missed by 0.4 eV per atom on average, and a compound carries its elements' errors in proportion.", "A label such as O1 counts that element's sites, in the structure's order.", "The formation energy is relative to ferromagnetic hcp Gd, bcc W and O₂ molecules.", "The gap in r²SCAN is typically 20 to 30% too narrow, by our tests.", "r²SCAN can choose the wrong magnetic order, or give one to a crystal that really has none."], "values": {"formation_energy_eV_per_atom": -2.913, "energy_above_hull_meV_per_atom": 65, "cohesive_energy_eV_per_atom": 6.72, "band_gap_eV": 2.77, "gap_is_direct": false, "least_direct_gap_eV": 2.88, "density_g_per_cm3": 7.92, "volume_Å3_per_atom": 13.33, "magnetic_order": "antiferromagnetic", "kind_of_order_is_decided_in_this_method": true, "net_moment_μB_per_formula_unit": 0.0, "formation_energy_with_spin_orbit_eV_per_atom": -2.904, "band_gap_with_spin_orbit_eV": 2.7, "dimensions_of_bonding": 3, "is_polar": false, "nearest_neighbours_Å": {"W–O": 1.75, "Gd–O": 2.22}, "neighbours": {"Gd": "7 O at 2.22 to 2.72 Å", "W": "6 O (4 at 1.75 to 1.91 and 2 at 2.27 to 2.31 Å) [WO₆ octahedron, uneven bonds, angles 77 to 102°]", "O1": "2 W at 1.91 Å (151° apart)", "O2": "2 W at 1.75 and 2.27 Å (151° apart)", "O3": "2 W at 1.81 and 2.31 Å (137° apart) and 1 Gd at 2.72 Å", "O4": "1 W at 1.82 Å and 2 Gd at 2.40 and 2.44 Å", "O5": "4 Gd at 2.22 to 2.32 Å"}, "shortest_distances_of_other_pairs_Å": {"Gd–Gd": 3.55, "W–W": 3.69, "Gd–W": 3.75}, "lowest_mixture_of_other_formulas": [{"formula": "Gd2W3O12", "space_group": "C2/c", "share_of_atoms": 0.654, "formation_energy_eV_per_atom": -2.836, "structure_is_from": "the Materials Project"}, {"formula": "Gd2WO6", "space_group": "P2/c", "share_of_atoms": 0.346, "formation_energy_eV_per_atom": -3.247, "structure_is_by_analogy": true}], "energy_above_that_mixture_meV_per_atom": 65}, "measured": ["Measured on Gd2W2O9 (P21/c): formation enthalpy -3795 kJ/mol (298 K)."], "structure": {"cell": {"a": 23.171, "b": 5.386, "c": 5.552}, "sites": [["Gd", "8d", 0.2, 0.2283, 0.067], ["W", "8d", 0.0751, 0.2543, 0.6383], ["O", "4c", 0, 0.657, 0.25], ["O", "8d", 0.056, 0.0637, 0.3959], ["O", "8d", 0.098, 0.465, -0.013], ["O", "8d", 0.1461, 0.1264, 0.7023], ["O", "8d", 0.2419, 0.4972, 0.3242]], "relaxed_in": "r²SCAN", "before_relaxation": {"source": "a calculated one from the Materials Project", "space_group": "Pbcn", "cell": {"a": 23.837, "b": 5.404, "c": 5.508}, "sites": [["Gd", "8d", 0.2011, 0.2274, 0.1217], ["W", "8d", 0.0779, 0.2511, 0.6754], ["O", "4c", 0, 0.6649, 0.25], ["O", "8d", 0.0608, 0.0475, 0.4294], ["O", "8d", 0.0965, 0.4621, 0.0109], ["O", "8d", 0.1513, 0.1431, 0.7243], ["O", "8d", 0.242, 0.4952, 0.3831]]}}, "notes_on_the_results": {"notes": ["DFT reaches this structure both by itself and after a learned potential has taken the relaxation's first steps. No distortion of lower symmetry was looked for, except any that an order of spins or orbitals brings, so the crystal may be unstable against one.", "Through its 7 O, Gd shares edges with 6 Gd and 1 W, and corners with 2 Gd and 2 W. Through its 6 O, W shares an edge with 1 Gd, and corners with 2 Gd and 5 W (W–O–W 137 to 151°).", "Another structure of this formula, one from the Materials Project in space group P2_1/c, lies 65 meV per atom below the crystal. That structure has a formation energy of −2.979 eV per atom and 12.4 Å³ per atom, and is listed with 52 atoms in its primitive cell. On its own mesh of k-points, that structure's gap is 3.6 eV in r²SCAN (a full calculation may find another magnetic order, and a gap that differs by about 1 eV).", "The band gap is indirect, from the zone-boundary point k = (0, 0, 0.5) to a point near k = (0, 0.14, 0). The least direct gap lies at Γ. Here k is in the reciprocal axes of the conventional cell."]}, "run_times": {"relaxation_and_ground_state": ["The learned potential PET-OMat, first guess at the structure, which DFT may not use (52 atoms): 20 s on 4 vCPUs (AMD EPYC).", "r²SCAN single point, 40 runs (spin-polarised): from 8 s (52 atoms, 18 k-points, light settings) to 2.9 min (52 atoms, 60 k-points) on 16 vCPUs, summing to 31 min.", "r²SCAN relaxation, 2 runs (52 atoms, spin-polarised): 52 s (12 k-points, 9 steps) and 73 s (18 k-points, 8 steps) on 16 vCPUs (Intel Xeon).", "r²SCAN single point with band energies, 4 runs (52 atoms, spin-polarised): from 51 s (12 k-points, bands at 13 k-points) to 4.4 min (60 k-points, bands at 26 k-points) on 16 vCPUs (Intel Xeon), summing to 11 min.", "r²SCAN+SOC single point with band energies (52 atoms, 12 k-points, bands at 13 k-points): 98 s on 16 vCPUs (AMD EPYC).", "Together these used 12 vCPU-hours."]}}